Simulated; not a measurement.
{"formula": "C4H6AgN3", "space_group": "I-42d", "property": "piezoelectric response", "method": {"name": "r²SCAN+rVV10, from the Berry phases and stresses of strained cells, the Born charges and the vibrations at Γ, at 0 K, with the response to a field in r²SCAN", "program": "dft", "known_error": "In our tests of r²SCAN on three crystals like wurtzite, d₃₃ was 2 to 20% from the measured one, and a soft crystal's coefficients, or those whose electrons' and atoms' parts largely cancel, can be much further off."}, "notes": ["The H nuclei's zero-point motion is left out, and can change the response greatly where a hydrogen bond is short or a group of atoms turns easily.", "The coefficients are the independent ones of one domain, in Voigt's notation, with x along a and y in the plane of a and b. e is for a held strain, and d for a free crystal. Both change sign in the inverted crystal.", "The remaining notes are on the crystal's structure and ground state.", "The gap in r²SCAN+rVV10 is typically 20 to 30% too narrow, by our tests."], "caution": "Some of these results are doubtful; see the notes after them.", "structure": {"cell": {"a": 14.864, "c": 4.901}, "sites": [["Ag", "8d", 0.1836, 0.25, 0.125], ["C", "16e", 0.0027, 0.639, 0.5018], ["C", "16e", 0.0325, 0.7025, 0.2869], ["N", "8d", 0.0233, 0.25, 0.125], ["N", "16e", 0.1183, 0.7194, 0.2301], ["H", "16e", 0.0483, 0.17, 0.6186], ["H", "16e", 0.0278, 0.0789, 0.8372], ["H", "16e", 0.0597, 0.619, 0.6281]], "relaxed_in": "r²SCAN+rVV10", "starting_structure": "a measured one from the Crystallography Open Database"}, "values": {"largest_longitudinal_e_C_per_m2": null, "largest_longitudinal_d_pC_per_N": null, "largest_shear_d_pC_per_N": null, "size_of_hydrostatic_d_pC_per_N": null, "largest_longitudinal_g_mV_m_per_N": null, "largest_thickness_coupling_k2_percent": null, "largest_shear_thickness_coupling_k2_percent": null, "largest_clamped_film_e31f_C_per_m2": null, "largest_harvesting_figure_GPa": null, "e_C_per_m2": null, "d_pC_per_N": null}, "ground_state": {"method": "r²SCAN+rVV10", "program": "dft", "energy_above_hull_meV_per_atom": 179, "magnetic_order": "none"}, "notes_on_the_results": {"notes": ["The numbers that follow are only as calculated, and are too unsure to count as results. A small error in the forces would change the coefficients e by more than a quarter, mostly through the vibration at 24 cm⁻¹. That vibration's kinetic energy is 40% C, 25% H, 23% N and 12% Ag.", "Piezoelectric stress coefficients, with x along a and y in the plane of a and b: e₁₄ = −0.05 and e₃₆ = 0.03 C/m². Strain coefficients, for a free crystal, as calculated but too unsure to count: d₁₄ = −6.7 and d₃₆ = 5.9 pC/N.", "Elastic constants, with the atoms free and no field: C₁₁ = 51.0, C₁₂ = 13.8, C₁₃ = 15.7, C₃₃ = 19.8, C₄₄ = 7.7 and C₆₆ = 4.9 GPa.", "The longitudinal e is largest in size along (x, y, z) = (0.58, 0.58, 0.58), at −0.03 C/m². Of that, −0.03 comes from the electrons with the atoms held, and 0.00 from the atoms' shifts.", "A plate's most nearly longitudinal thickness vibration has a coupling k² of up to 0.1%, with the plate's normal along (x, y, z) = (0.53, 0.53, 0.66). Along it, the stiffness against stretching is 31 GPa. A shear thickness vibration's k² is up to 0.8%, with the normal along the lattice's [110]. Its motion is along (x, y, z) = (0.00, 0.00, 1.00), with an e of 0.05 C/m² in size and a stiffness at zero field of 7.7 GPa.", "In a film that its substrate holds in the plane, the transverse coefficient e₃₁,f, which is the charge on its faces for a stretch in the plane, is up to 0.06 C/m² in size, with the film's normal along (x, y, z) = (0.25, 0.80, 0.54). With that normal, e₃₁,f is +0.06 C/m² for a stretch along (x, y, z) = (0.72, 0.22, −0.66), against −0.02 for one across that. Of the +0.06, +0.01 comes from the electrons with the atoms held, and +0.05 from the atoms' shifts. The harvesting figure e₃₁,f²/ε is up to 0.09 GPa, with the normal along (x, y, z) = (0.31, 0.62, 0.71).", "The strain coefficients d are too unsure to count one by one, since together they would change by more than a quarter with C₁₁, C₂₂, … C₆₆ each 1 GPa stiffer and the vibrations stiffer by their likely error. Most of that change comes from the vibrations, the lowest of which is at 14 cm⁻¹. So stiffened, a plate's largest voltage coefficient g would be 55.9 mV m/N and the largest shear coefficient would be 3.9 pC/N. The largest longitudinal d is less sensitive, and is 1.4 pC/N in size, with the field along (x, y, z) = (0.58, 0.58, 0.58). The crystal isn't polar, so an equal pressure on all sides gives no polarisation.", "No total e here reaches 0.1 C/m², and two programs' values can differ by 0.02 C/m², so e and the figures that follow from it are rough.", "Those oversensitive figures came out as follows: a plate's largest g 39.1 mV m/N and the largest shear coefficient 6.7 pC/N.", "The lowest vibration at Γ, at 14 cm⁻¹, is too near zero to tell whether the crystal would distort.", "The remaining notes are on the crystal's structure and ground state.", "Its volume ends 7% smaller than in the measured structure from which it began.", "Learned potentials relaxed some other structures of this formula and put them higher, and DFT didn't calculate them, so one may still be lower."]}, "run_times": {"this_property": ["r²SCAN+rVV10 finite-difference Γ-point phonons with their ground state (56 atoms, 24 k-points): 6.7 min on 16 vCPUs (Intel Xeon).", "r²SCAN DFPT permittivity and Born charges with their ground state (56 atoms, 24 k-points, further k-points of its own for the field's response): 17 s on 16 vCPUs (AMD EPYC).", "r²SCAN+rVV10 single point with Berry-phase polarisation, 5 runs (56 atoms, 5×5×5 k-mesh): 26 to 63 s each on 16 vCPUs (Intel Xeon), summing to 3.5 min.", "Together these used 2.8 vCPU-hours."]}}